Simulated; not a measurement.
{"formula": "VCl3", "space_group": "R-3", "property": "relaxed structure and ground state", "method": {"name": "optB88-vdW", "program": "VASP 6.6.1", "in_general": "The crystal is relaxed with density functional theory in VASP, a plane-wave PAW code, using optB88-vdW, a nonlocal van der Waals functional, with spin. DFT starts from a learned potential's guess (PET-MAD or PET-OMat) where that lies near the starting structure, and from the starting structure too where the guess goes far. A few collinear magnetic orders are tried wherever a moment survives, and the relaxation keeps the starting symmetry unless such an order lowers it. All this is at 0 K, for perfectly ordered crystals, without zero-point energy, spin–orbit coupling or a Hubbard U. VASP gives the energies, forces and stresses, and our own optimiser moves the atoms and the cell, with the stress corrected for the finite cutoff.", "caveats": ["This functional's exchange is a GGA's, which makes a magnetic insulator's gap far too narrow, or closes it. In our test rev-vdW-DF2 gave NiCl₂ 1.0 eV, where HSE06 gave 4.2.", "The ground state's runs didn't search the filling of the open d or f shell, so a state of lower energy, perhaps with a gap, may have been missed."]}, "notes": ["This functional's exchange is a GGA's, which makes a magnetic insulator's gap far too narrow, or closes it. In our test rev-vdW-DF2 gave NiCl₂ 1.0 eV, where HSE06 gave 4.2."], "caution": "Some of these results are doubtful; see the notes after them.", "values": {"volume_Å3_per_atom": 22.19, "density_g_per_cm3": 2.94, "formation_energy_eV_per_atom": -1.515, "band_gap_eV": 0.0, "magnetic_order": "ferromagnetic", "net_spin_moment_μB_per_formula_unit": 2.0, "largest_atomic_spin_moment_μB": 1.71}, "structure": {"cell": {"a": 5.973, "c": 17.24}, "sites": [["V", "6c", 0, 0, 0.1667], ["Cl", "18f", 0.0002, 0.3469, 0.421]], "relaxed_in": "optB88-vdW", "starting_structure": "a measured one from the Crystallography Open Database", "before_relaxation": {"space_group": "R-3", "cell": {"a": 6.012, "c": 17.34}, "sites": [["V", "6c", 0, 0, 0.1667], ["Cl", "18f", 0, 0.3333, 0.422]]}}, "measured": ["Measured at an unlisted temperature: a = 6.012 Å and c = 17.340 Å (Klemm and Krose, Zeitschrift für anorganische und allgemeine Chemie 253, 218, 1947; COD 1536707). Cells that old were often given in kX units, and so may be 0.2% too short. The relaxed volume is 1.9% smaller. In the measured cell, the relaxed fractional coordinates put every atom within 0.09 Å of its measured place."], "notes_on_the_results": {"notes": ["Relaxed VCl₃: space group R-3, 8 atoms in the primitive cell, 22.19 Å³ per atom, 2.94 g/cm³", "Neighbours: V has 6 Cl at 2.38 Å [VCl₆ octahedron]. Cl has 2 V at 2.38 Å (93° apart). The shortest V–V distance is 3.45 Å.", "The strongest bonds, judged by their lengths, form layers, and the shortest contact between those is Cl–Cl at 3.60 Å.", "DFT ends in this structure both from the starting structure and from a learned potential's guess.", "Formation energy: −1.515 eV per atom, from bcc V (space group Im-3m) and Cl₂ molecules.", "Magnetism: undecided, since the lowest states are too close to rank with confidence. One has opposed spins and no net moment, and the results here are for another, which is ferromagnetic, with a net moment of 2.00 μB per formula unit (μ₀M = 0.263 T). The moments within atomic spheres, whose radii are about 0.4 of each atom's shortest bond and so grow with it, are V 1.71 μB.", "This is the lowest state found from 14 collinear starts. On the structure relaxed from parallel spins, rougher runs with fewer k-points give the states these energies in meV per V, by the share of V–V pairs that are opposed: parallel, 0; none at 3.45 Å, all at 5.75 Å and all at 6.70 Å, +5.7; 1/3 at 3.45 Å, none at 5.75 Å and 1/3 at 6.70 Å, +29; 1/3 at 3.45 Å, none at 5.75 Å and 4/9 at 6.70 Å, +29; all at 3.45 Å, all at 5.75 Å and 1/3 at 6.70 Å, +116. With each relaxed and with the full k-points, the best other state lies 5.6 meV per V higher. The list leaves out further states, from +29 up.", "The V ions lie on a symmetry axis with their d level partly filled. Uniform strains that split it led to no clearly lower state, but no run started from a Jahn–Teller distortion that alternates from ion to ion. So optB88-vdW could have missed a gap that needs such a distortion, or an order of the orbitals or charges.", "Band gap (optB88-vdW): none, so it is a metal. The density of states at the Fermi level, averaged over about 0.1 eV, is 0.94 per eV per atom. Its spin polarisation is 100%, in favour of the majority spin. It is a half-metal: the minority spin has a gap of 3.06 eV, with the Fermi level 1.85 eV above the gap's lower edge."]}, "run_times": {"this_calculation": ["VASP, optB88-vdW single point, 12 runs (8 atoms, light settings): from 36 s (98 k-points) to 2.4 min (4×4×4 k-mesh, spin-polarised) on 16 vCPUs, summing to 15 min.", "VASP, optB88-vdW single point, 7 runs (spin-polarised, light settings): from 72 s (16 atoms, 49 k-points) to 18 min (32 atoms, 32 k-points) on 32 vCPUs, summing to 36 min.", "The learned potential PET-OMat, finite-difference Hessian to precondition DFT's relaxation, 10 runs: from 8 s (8 atoms) to 14 s (32 atoms) on 4 vCPUs, summing to 97 s.", "VASP, optB88-vdW relaxation, 5 runs (8 atoms, spin-polarised): from 3.6 min (5×5×5 k-mesh, 3 steps) to 18 min (100 k-points, 10 steps) on 16 vCPUs (AMD EPYC), summing to 49 min.", "VASP, optB88-vdW relaxation, 5 runs (spin-polarised): from 17 min (16 atoms, 256 k-points, 3 steps) to 5.0 h (32 atoms, 32 k-points, 14 steps) on 32 vCPUs, summing to 8.1 h.", "VASP, optB88-vdW single point with band energies (8 atoms, 8×8×8 k-mesh, bands at 222 k-points, spin-polarised): 6.0 min on 16 vCPUs (AMD EPYC).", "Together these used 297 vCPU-hours."]}}